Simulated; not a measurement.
{"formula": "Ca2SiS4", "space_group": "Pnma", "property": "surface energy and band edges", "of": {"face": "(0 1 0)", "terminations": ["half a plane of Ca, with S at 0.36 Å beneath it as cut", "half a plane of Ca, with S at 0.36 Å beneath it as cut"]}, "method": {"name": "r²SCAN on a slab, with HSE06 for the band edges that are marked so", "program": "dft", "known_error": "In our tests on ten faces, ionisation energies were on average 0.4 eV off in HSE06 and 0.8 in r²SCAN, and up to 1.1 and 1.7 too low (MgO), and seven faces' affinities 0.3 and 0.4 eV off on average, and up to 0.9 and 1.2; the surface energy is untested."}, "notes": ["The band edges are the crystal's own, and leave out the face's states in the gap, which either side may hold.", "The cut leaves half of one plane on each side, and a face that ends in a whole plane can have very different values.", "The cut breaks 11.8 Ca–S (2.77 to 2.88 Å) bonds per nm², for the two new faces together.", "The slab's two sides end in the same planes, but their atoms may lie differently, so its energy and stress are their means, and any pair of numbers has one for each.", "The slab is bare and stoichiometric. A learned potential (PET-OMat) chose its cut and starting positions, from which r²SCAN relaxed it, with its middle held. A reconstruction may have been missed.", "The remaining notes are on the crystal's structure and ground state.", "The gap in r²SCAN is typically 20 to 30% too narrow, by our tests."], "caution": "The crystal's structure or ground state is in some doubt; see the notes after the results.", "values": {"mean_surface_energy_J_per_m2": 0.65, "ionisation_energy_eV": [5.33, 5.42], "electron_affinity_eV": [1.79, 1.88], "ionisation_energy_hse06_eV": [5.77, 5.86], "electron_affinity_hse06_eV": [1.51, 1.61], "filled_surface_states_above_valence_top_eV": 0.71, "mean_tensile_surface_stress_averaged_over_directions_N_per_m": 0.2, "outer_atoms_move_out_from_slab_middle_A": [{"Ca": -0.18}, {"Ca": -0.25}]}, "structure": {"cell": {"a": 13.585, "b": 8.19, "c": 6.218}, "sites": [["Ca", "4a", 0, 0, 0], ["Ca", "4c", 0.227, 0.25, 0.4828], ["Si", "4c", 0.4067, 0.25, 0.9055], ["S", "4c", 0.0532, 0.25, 0.7223], ["S", "4c", 0.4074, 0.25, 0.2455], ["S", "8d", 0.167, 0.5438, 0.2688]], "relaxed_in": "r²SCAN", "starting_structure": "a calculated one from the Materials Project", "slab": {"atoms": 168, "thickness_A": 24.6, "surface_cell": {"a": 12.44, "b": 13.59, "gamma": 90.0}}}, "ground_state": {"method": "r²SCAN", "program": "dft", "energy_above_hull_meV_per_atom": 0, "magnetic_order": "none"}, "notes_on_the_results": {"notes": ["The remaining notes are on the crystal's structure and ground state.", "Learned potentials relaxed some other structures of this formula and put them higher, and DFT didn't calculate them, so one may still be lower."]}, "run_times": {"this_property": ["The learned potential PET-OMat, first guess at the structure, which DFT may not use (28 atoms): 8 s on 4 vCPUs (AMD EPYC).", "The learned potential PET-OMat, screening and relaxations of candidate slabs, 3 runs (at most 128 atoms): from 46 s (1 face) to 12 min (13 faces) on 16 vCPUs, summing to 15 min.", "r²SCAN relaxation in a fixed cell, 6 runs (cell with vacuum): from 16 s (28 atoms, 6 k-points, 4 steps) to 6.0 min (168 atoms, 4 k-points, 9 steps) on 16 vCPUs (Intel Xeon), summing to 14 min.", "r²SCAN single point, 3 runs (28 atoms): from 14 s (24 k-points) to 35 s (4 k-points, cell with vacuum) on 4 vCPUs, summing to 71 s.", "r²SCAN single point, 8 runs (cell with vacuum): from 23 s (112 atoms, 1 k-point) to 2.3 min (168 atoms, 4 k-points) on 16 vCPUs, summing to 9.7 min.", "r²SCAN single point, 3 runs: from 40 s (28 atoms, 24 k-points) to 61 s (28 atoms, 32 k-points) on 4 vCPUs (Intel Xeon), summing to 2.4 min.", "r²SCAN single point (112 atoms, 4 k-points, cell with vacuum): 1.9 min on 16 vCPUs (AMD EPYC).", "r²SCAN single point with band energies, 3 runs (cell with vacuum): from 65 s (56 atoms, 12 k-points, bands at 16 k-points) to 11 min (168 atoms, 4 k-points, bands at 12 k-points) on 16 vCPUs, summing to 18 min.", "r²SCAN single point with band energies, 2 runs (28 atoms, bands at 1 k-point): 9 s (8 k-points) and 12 s (18 k-points) on 4 vCPUs (AMD EPYC).", "HSE06 single point with band energies (28 atoms, 8 k-points, bands at 1 k-point): 17 s on 16 vCPUs (AMD EPYC).", "HSE06 single point, 3 runs (cell with vacuum): from 43 s (28 atoms, 4 k-points) to 1.9 min (112 atoms, 1 k-point) on 16 vCPUs, summing to 3.6 min.", "r²SCAN relaxation in a fixed cell (112 atoms, 4 k-points, cell with vacuum, 5 steps): 6 s on one H100 GPU.", "Together these used 17 vCPU-hours and 6 s of an H100.", "These runs were for 4 cuts of its faces together."]}}